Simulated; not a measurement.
{"formula": "YMgPd4In2", "space_group": "R-3m", "property": "electric field gradients and quadrupole couplings", "method": {"name": "r²SCAN", "program": "our DFT code", "known_error": "In our tests on 74 crystals, 83 quadrupole couplings of various elements lay typically 10% from the measured ones, and within 25% four times in five, though small ones can be far off."}, "notes": ["The gradients are for atoms at rest. Vzz is the tensor's principal value of largest size. A coupling is the size of eQVzz/h, for the isotope's tabulated quadrupole moment Q (Stone, IAEA, INDC(NDS)-0833, 2021). A site's number counts its element's sites in the structure's order.", "Spin–orbit coupling is left out, which can move the gradients at and beside In. In our tests it moved some heavy elements' by next to nothing, and Bi's in Bi₂Se₃ by over half."], "caution": "Some of these results are doubtful; see the notes after them.", "values": {"sites": {"Y": {"Vzz_1e21_V_per_m2": -0.53, "asymmetry": 0.0}, "Mg": {"Vzz_1e21_V_per_m2": -0.46, "asymmetry": 0.0, "isotope": "25Mg", "quadrupole_coupling_size_MHz": 2.22, "highest_NQR_line_MHz": 0.666}, "Pd1": {"Vzz_1e21_V_per_m2": 4.71, "asymmetry": 0.0, "isotope": "105Pd", "quadrupole_coupling_size_MHz": 75.1, "highest_NQR_line_MHz": 22.5}, "Pd2": {"Vzz_1e21_V_per_m2": -0.48, "asymmetry": 0.0, "isotope": "105Pd", "quadrupole_coupling_size_MHz": 7.7, "highest_NQR_line_MHz": 2.31}, "In": {"Vzz_1e21_V_per_m2": 2.95, "asymmetry": 0.0, "Vzz_axis": "along c (towards a neighbouring Pd)", "isotope": "115In", "quadrupole_coupling_size_MHz": 55.0, "highest_NQR_line_MHz": 9.17}}}, "structure": {"cell": {"a": 4.665, "c": 22.88}, "sites": [["Y", "3a", 0, 0, 0], ["Mg", "3b", 0, 0, 0.5], ["Pd", "6c", 0, 0, 0.1266], ["Pd", "6c", 0, 0, 0.3818], ["In", "6c", 0, 0, 0.2478]], "relaxed_in": "r²SCAN", "starting_structure": "a calculated one from the Alexandria database"}, "ground_state": {"method": "r²SCAN", "program": "our DFT code", "energy_above_hull_meV_per_atom": 18, "magnetic_order": "none"}, "notes_on_the_results": {"notes": ["By Löwdin's projections, In's p orbital along the axis of Vzz holds 0.82 electrons, and the two across it 0.85 each on average. These counts move charge from anions to cations, so they compare only between sites with like neighbours, and to about 0.03 electron. In our tests an imbalance of under 0.2 electron followed the gradient poorly.", "The gradient at Pd1 and Pd2 is what is left of large parts that cancel. In our repeats of gradients over 0.3 × 10²¹ V/m² that passed our other checks, our DFT code's and VASP's sizes differed by over a quarter at 3 of 36 sites of Pd and 12 of 55 of Pt.", "At Y, Mg, Pd1 and Pd2, a coarser mesh of k-points may change the gradient by up to a quarter, or by 0.04 × 10²¹ V/m² where it is small."]}, "run_times": {"this_property": ["Our DFT code, r²SCAN single point with electric field gradients (8 atoms, 2,916 k-points): 15 s on 16 vCPUs (AMD EPYC).", "Our DFT code, r²SCAN single point with electric field gradients (8 atoms, 1,372 k-points): 23 s on 4 vCPUs (AMD EPYC).", "Our DFT code, r²SCAN single point (8 atoms, 784 k-points): 24 s on 4 vCPUs (AMD EPYC).", "Together these used 7.1 vCPU-minutes."]}}